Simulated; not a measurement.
{"formula": "Y2Ni4GeP3", "space_group": "P4mm", "property": "orbital make-up of the electronic states", "method": {"name": "r²SCAN, with Löwdin's projections of the states", "program": "our DFT code", "known_error": "In our tests on 61 crystals, our DFT code and VASP agreed within 0.05 eV on a centre and 1 point on a share nine times in ten, but another choice of orbitals often changes a share by 10 to 60% of itself, and typically moves a centre by 0.1 eV, or by 0.3 for an early metal's d and 0.7 for a metal's p."}, "notes": ["Our DFT code projects the states on free atoms' orbitals, made orthogonal by Löwdin's method, and our own script averages over energy, so counts and shares are approximate.", "A shell's centre is the mean energy of the middle 80% of its filled states, over all its element's atoms, and its marks are the means around their 10% and 90% points. Its count includes its share of the bonds, so a formally empty shell has one too.", "Energies are from the Fermi level, and states are counted down to −12 eV, or −17 for Y 4d, Ge 4s, Ge 4p and P 3p. A shell may have gaps between its marks, so its centre is a mean and needn't be a level. Weight in a distant band can pull a mark far out, and the centre too.", "Densities of states are of both spins, and are converged to about 5%, except beside narrow peaks and in dips. Those at the Fermi level are averaged over about 0.1 eV, so beside a steep edge they take in its tail.", "The rest of the states lies in shells that aren't named, such as most elements' outer s, or in no orbital, as between the atoms. Most metals' empty p shells aren't projected on, so their neighbours' counts and shares take in part of that weight.", "The d shell of Y is wide enough to take in part of the neighbours' states, so its weight in the filled states and at the Fermi level can be too high."], "structure": {"cell": {"a": 3.893, "c": 9.498}, "sites": [["Y", "1a", 0, 0, 0], ["Y", "1b", 0.5, 0.5, 0.4895], ["Ni", "2c", 0.5, 0, 0.2416], ["Ni", "2c", 0.5, 0, 0.7587], ["Ge", "1a", 0, 0, 0.6212], ["P", "1a", 0, 0, 0.3662], ["P", "1b", 0.5, 0.5, 0.1205], ["P", "1b", 0.5, 0.5, 0.8736]], "relaxed_in": "r²SCAN", "starting_structure": "a calculated one, made by putting other elements into a structure from the Materials Project or the Crystallography Open Database and relaxing it with the learned potential PET-OMat"}, "values": {"filled_shells": {"Y 4d": {"electrons_per_atom": 2.3, "centre_eV": -3.45, "lower_mark_eV": null, "upper_mark_eV": -0.5}, "Ni 3d": {"electrons_per_atom": 8.9, "centre_eV": -2.39, "lower_mark_eV": -4.3, "upper_mark_eV": -0.8}, "Ge 4s": {"electrons_per_atom": 1.4, "centre_eV": -9.63, "lower_mark_eV": -12.3, "upper_mark_eV": -4.8}, "Ge 4p": {"electrons_per_atom": 3.1, "centre_eV": -4.0, "lower_mark_eV": -7.3, "upper_mark_eV": -1.3}, "P 3p": {"electrons_per_atom": 3.7, "centre_eV": -5.16, "lower_mark_eV": -7.5, "upper_mark_eV": -2.0}}, "states_at_the_fermi_level_per_eV_per_atom": 0.35, "mean_states_per_eV_per_atom_in_ranges_from_the_fermi_level": {"−1.5 to 0 eV": 0.67, "−0.3 to 0 eV": 0.41, "0 to 0.3 eV": 0.33, "0 to 1.5 eV": 0.3}, "shares_at_the_fermi_level_percent": {"Ni 3d": 48, "Y 4d": 21, "P 3p": 15, "Ge 4p": 7, "Ge 4s": 1, "the rest": 8}, "states_at_the_fermi_level_per_eV_per_atom_of_its_element": {"Y 4d": 0.37, "Ni 3d": 0.42, "Ge 4s": 0.027, "Ge 4p": 0.26, "P 3p": 0.18}}, "ground_state": {"method": "r²SCAN", "program": "our DFT code", "energy_above_hull_meV_per_atom": 20, "magnetic_order": "none"}, "notes_on_the_results": {"notes": ["Part of Y 4d lies far down, among the s bands, which pull its lower mark down to −10.0 eV, so that isn't given as a value.", "Within 1.5 eV of the Fermi level the density of states, per eV and atom and averaged over about 0.1 eV, is highest (1.17) at −0.60 eV. It stays above half of that from −1.03 to −0.38 eV. Within 1.5 eV of the Fermi level it is lowest (0.17) at +0.80 eV."]}, "run_times": {"this_property": ["Our DFT code, r²SCAN single point with density of states (10 atoms, 324 k-points, 2,023-point k-mesh for the density of states): 27 s on 16 vCPUs (AMD EPYC)."]}}